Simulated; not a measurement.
{"formula": "Ta2NbZn", "space_group": "P4/mmm", "property": "relaxed structure and formation energy", "method": {"name": "r²SCAN", "program": "dft", "known_error": "On alloys and other crystals with few anions or none in our tests, it missed measured formation enthalpies by 0.05 eV per atom and volumes by 1.5% on average. Its competing phases and elements may have used any of our builds. Put on one zero, their energies agreed within 0.13 meV per atom in nine of ten, but about one magnetic run in fifty ended in another state."}, "notes": ["A learned potential took the relaxation's first steps, and DFT finished it. No distortion of lower symmetry was looked for, except any that an order of spins or orbitals brings, so the crystal may be unstable against one.", "The values with spin–orbit coupling rest on a further run, with no atom moved. All the others leave it out.", "The hull is built from a list of measured and predicted phases of these elements, in the same method. Most of those were relaxed by a learned potential and then loosely by DFT, which in a few left the potential's cell as it was.", "In our tests the cohesive energies of 22 transition metals missed by 0.4 eV per atom on average, and a compound carries its elements' errors in proportion.", "The states at the Fermi level are averaged over about 0.1 eV.", "The formation energy is relative to bcc Ta, bcc Nb and hcp Zn.", "Our list of phases has no other structure of this formula, so none was compared."], "structure": {"cell": {"a": 3.353, "c": 6.038}, "sites": [["Ta", "2g", 0, 0, 0.2523], ["Nb", "1c", 0.5, 0.5, 0], ["Zn", "1d", 0.5, 0.5, 0.5]], "relaxed_in": "r²SCAN", "before_relaxation": {"source": "a calculated one from the Alexandria database", "space_group": "P4/mmm", "cell": {"a": 3.373, "c": 6.085}, "sites": [["Ta", "2g", 0, 0, 0.2532], ["Nb", "1c", 0.5, 0.5, 0], ["Zn", "1d", 0.5, 0.5, 0.5]]}}, "values": {"formation_energy_eV_per_atom": -0.008, "energy_above_hull_meV_per_atom": 92, "cohesive_energy_eV_per_atom": 5.96, "band_gap_eV": 0.0, "states_at_fermi_level_per_eV_per_atom": 0.79, "unenhanced_sommerfeld_coefficient_mJ_per_K2_per_mol_of_atoms": 1.86, "density_g_per_cm3": 12.73, "volume_Å3_per_atom": 16.97, "magnetic_order": "none", "formation_energy_with_spin_orbit_eV_per_atom": -0.01, "band_gap_with_spin_orbit_eV": 0.0, "states_at_fermi_level_with_spin_orbit_per_eV_per_atom": 0.8, "dimensions_of_bonding": 3, "is_polar": false, "nearest_neighbours_Å": {"Ta–Zn": 2.8, "Ta–Nb": 2.82}, "neighbours": {"Ta": "4 Zn at 2.80 Å, 4 Nb at 2.82 Å and 6 Ta (1 at 2.99, 1 at 3.05 and 4 at 3.35 Å)", "Nb": "8 Ta at 2.82 Å, 2 Zn at 3.02 Å and 4 Nb at 3.35 Å", "Zn": "8 Ta at 2.80 Å and 2 Nb at 3.02 Å"}, "shortest_distances_of_other_pairs_Å": {"Zn–Zn": 3.35}, "lowest_mixture_of_other_formulas": [{"formula": "Ta", "space_group": "P-42_1m", "share_of_atoms": 0.476, "formation_energy_eV_per_atom": -0.01, "lies_below_the_elements_reference": true, "structure_is_from": "the Materials Project"}, {"formula": "Nb6Zn7", "space_group": "R-3m", "share_of_atoms": 0.464, "formation_energy_eV_per_atom": -0.204, "structure_is_from": "the Materials Project"}, {"formula": "Ta2Nb3", "space_group": "C2/m", "share_of_atoms": 0.059, "formation_energy_eV_per_atom": -0.005, "structure_is_by_analogy": true}], "energy_above_that_mixture_meV_per_atom": 92}, "notes_on_the_results": {"notes": ["No lower state came from starting with parallel or opposed spins."]}, "run_times": {"relaxation_and_ground_state": ["The learned potential PET-MAD, first guess at the structure, which DFT may not use (4 atoms): 8 s on 4 vCPUs (AMD EPYC).", "r²SCAN single point, 10 runs: from 7 s (4 atoms, 486 k-points, light settings) to 31 s (8 atoms, 256 k-points, spin-polarised, light settings) on 4 vCPUs (Intel Xeon), summing to 2.3 min.", "r²SCAN relaxation (4 atoms, 512 k-points, 5 steps): 13 s on 4 vCPUs (Intel Xeon).", "r²SCAN relaxation (4 atoms, 3,150 k-points, 6 steps): 5 s on 16 vCPUs (AMD EPYC).", "r²SCAN single point with band energies (4 atoms, 648 k-points, bands at 288 k-points): 12 s on 4 vCPUs (Intel Xeon).", "r²SCAN single point with density of states (4 atoms, 2,000 k-points): 23 s on 4 vCPUs (Intel Xeon).", "r²SCAN+SOC single point with density of states (4 atoms, 2,000 k-points): 8 s on 16 vCPUs (AMD EPYC).", "Together these used 16 vCPU-minutes."]}}